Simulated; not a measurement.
{"formula": "C10H10N2O4", "space_group": "P-1", "property": "effective masses", "method": {"name": "r²SCAN+rVV10 without spin–orbit coupling or phonons, as the bare bands' conductivity masses, averaged over each edge's carriers at 300 K", "program": "The DFT code and BoltzTraP2 26.3.1"}, "notes": ["A carrier's mass is the harmonic mean over directions.", "The distance to the next band is the least at one k-point, among the states within 0.1 eV of the edge.", "A density-of-states mass gives the effective density of states at 300 K, and can lie under the conductivity mass where a band isn't parabolic.", "Coordinates of k are in the reciprocal axes of the conventional cell.", "The remaining notes are on the crystal's structure and ground state.", "In a crystal of molecules, the gap in r²SCAN+rVV10 was typically 35 to 45% narrower than by G₀W₀ in our tests."], "values": {"electron_mass_mₑ": 4.6, "electron_masses_by_direction_mₑ": {"at 19° from b": 2.8, "at 20° from the normal to the bc plane": 5.1, "at 9° from the normal to the ab plane": 10}, "electron_density_of_states_mass_mₑ": 4.8, "effective_density_of_conduction_states_at_300_K_per_cm3": 2.6e+20, "conduction_bottom_at": "zone-boundary point k = (0.5, 0.5, 0.5)", "distance_to_the_next_conduction_band_eV": 0.24, "hole_mass_mₑ": 13, "hole_masses_by_direction_mₑ": {"at 14° from [1−10]": 8.0, "at 14° from the normal to the ab plane": 16, "at 8° from [110]": 19}, "hole_density_of_states_mass_mₑ": 9.3, "effective_density_of_valence_states_at_300_K_per_cm3": 7.2e+20, "valence_top_at": "zone-boundary point k = (0.5, 0, 0.5)", "distance_to_the_next_valence_band_eV": 0.01}, "structure": {"cell": {"a": 6.74, "b": 7.699, "c": 10.388, "alpha": 76.19, "beta": 79.95, "gamma": 70.36}, "sites": [["C", "2i", 0.2034, 0.3812, 0.3728], ["C", "2i", 0.2361, 0.4839, 0.1412], ["C", "2i", 0.2466, 0.6378, 0.0291], ["C", "2i", 0.2536, 0.4732, 0.8409], ["C", "2i", 0.2548, 0.6266, 0.892], ["C", "2i", 0.2486, 0.8158, 0.0286], ["C", "2i", 0.2457, 0.9188, 0.1313], ["C", "2i", 0.2603, 0.7987, 0.8183], ["C", "2i", 0.2605, 0.8822, 0.6769], ["C", "2i", 0.2998, 0.8154, 0.463], ["H", "2i", 0.0458, 0.3678, 0.3797], ["H", "2i", 0.1496, 0.9167, 0.4338], ["H", "2i", 0.1463, 0.8787, 0.2202], ["H", "2i", 0.1895, 0.0696, 0.0935], ["H", "2i", 0.2228, 0.4269, 0.4596], ["H", "2i", 0.2262, 0.1308, 0.6959], ["H", "2i", 0.3213, 0.247, 0.3629], ["H", "2i", 0.335, 0.6905, 0.4211], ["H", "2i", 0.4266, 0.8794, 0.4313], ["H", "2i", 0.4057, 0.8846, 0.1594], ["O", "2i", 0.2299, 0.5262, 0.2597], ["O", "2i", 0.2341, 0.3325, 0.1267], ["O", "2i", 0.2563, 0.9118, 0.901], ["O", "2i", 0.2852, 0.7516, 0.6051], ["N", "2i", 0.2401, 0.0539, 0.6253], ["N", "2i", 0.2512, 0.35, 0.7962]], "relaxed_in": "r²SCAN+rVV10", "starting_structure": "a measured one from the Crystallography Open Database"}, "ground_state": {"method": "r²SCAN+rVV10", "program": "dft", "energy_above_hull_meV_per_atom": 298, "magnetic_order": "none"}, "notes_on_the_results": {"notes": ["The remaining notes are on the crystal's structure and ground state.", "Its volume ends 8% smaller than in the measured structure from which it began. The calculation leaves out thermal and zero-point expansion.", "Another structure of this formula, a measured one (COD 2218458) in space group P2_12_12_1, made of separate C₅H₅O₂N molecules, lies 125 meV per atom below the crystal."], "on_the_method": {"known_error": "We have no test on crystals of molecules or on bands as narrow as its electrons' and holes', whose masses depend strongly on the functional, and whose real carriers often hop as small polarons."}}, "run_times": {"this_property": ["r²SCAN+rVV10 single point with band energies, 5 runs (52 atoms, 18 k-points): from 6 s (bands at 1 k-point) to 81 s (bands at 320 k-points) on 16 vCPUs (Intel Xeon), summing to 3.9 min.", "BoltzTraP2, band interpolation and Boltzmann transport (52 atoms, 4 bands, 328 irreducible k-points): 3 s on 4 vCPUs (AMD EPYC).", "Together these used 63 vCPU-minutes."]}}